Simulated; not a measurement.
{"formula": "NaAgBe2F6", "space_group": "C2/c", "property": "spin–orbit splittings at the band edges", "method": {"name": "r²SCAN with spin–orbit coupling", "program": "dft", "known_error": "In our tests on 11 semiconductors with no atom heavier than tellurium, r²SCAN's split-off energies were typically 5% under the measured ones (in Carrier and Wei, arXiv:cond-mat/0403409), while its gaps are usually too narrow, and its spin splittings have had only one test against measurement (Sakano et al., arXiv:1205.3005)."}, "notes": ["The bands, and so the gap, were made self-consistent with spin–orbit coupling, with no atom moved.", "The crystal has an inversion, which with time reversal keeps every level twofold, so no band's spins are split.", "Coordinates of k are in the reciprocal axes of the conventional cell.", "The remaining notes are on the crystal's structure and ground state.", "r²SCAN puts Cu's and Ag's filled d levels too high, so such a compound's gap is typically 1 to 2 eV too narrow, and can close."], "values": {"r²SCAN_gap_without_the_coupling_eV": 3.73, "r²SCAN_gap_with_the_coupling_eV": 3.66, "valence_top_at": "near k = (0, 0.33, 0)", "conduction_bottom_at": "Γ", "valence_spin_splitting_meV": 0, "valence_spin_splitting_coefficient_α_eV_Å": 0, "conduction_spin_splitting_meV": 0, "conduction_spin_splitting_coefficient_α_eV_Å": 0}, "structure": {"cell": {"a": 9.844, "b": 9.531, "c": 5.083, "beta": 102.51}, "sites": [["Na", "4e", 0, 0.1012, 0.25], ["Ag", "4e", 0, 0.6929, 0.25], ["Be", "8f", 0.2125, 0.4148, 0.2627], ["F", "8f", 0.13, 0.0857, 0.6705], ["F", "8f", 0.1433, 0.2746, 0.1888], ["F", "8f", 0.1574, 0.4815, 0.5102]], "relaxed_in": "r²SCAN", "starting_structure": "a calculated one from the Alexandria database"}, "ground_state": {"method": "r²SCAN", "program": "dft", "energy_above_hull_meV_per_atom": 2, "magnetic_order": "none"}, "notes_on_the_results": {"notes": ["Without the coupling, neither edge is a threefold level that lies clear of the other bands, so no split-off energy is given."]}, "run_times": {"this_property": ["r²SCAN+SOC single point with band energies (20 atoms, 40 k-points, with a search for the band edges over many further k-points): 27 s on 16 vCPUs (Intel Xeon)."]}}